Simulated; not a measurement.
{"formula": "C6H4CuN6O2", "space_group": "P2_1/m", "property": "electric field gradients and quadrupole couplings", "method": {"name": "r²SCAN+rVV10", "program": "dft", "known_error": "In our tests on 74 crystals, none a known magnet or with a U, 83 quadrupole couplings lay typically 10% from the measured ones, but small ones can be far off, and in four salts with nearly degenerate d orbitals Fe's Mössbauer splittings were mostly 1.6 to 3 times too large."}, "notes": ["The gradients are for atoms at rest. Vzz is the tensor's principal value of largest size. A coupling is the size of eQVzz/h, for the isotope's tabulated quadrupole moment Q (Stone, IAEA, INDC(NDS)-0833, 2021). A site's number counts its element's sites in the structure's order.", "The gradients are those of the magnetic state, whose order, uneven filling of the orbitals or slight distortion can give a site a gradient or an asymmetry that the structure's symmetry forbids. Where it makes a site's atoms differ, the largest is given. An NQR line leaves out the hyperfine field of that order, which would split it.", "Our tests had no ²H, and no ¹⁴N in a molecule. Where water or a CH₃, NH₃ or NH₄ group turns, a measured coupling is an average, and can be far smaller.", "The remaining notes are on the crystal's structure and ground state.", "Without a U, the gap in r²SCAN+rVV10 of a compound with moments on an open d shell can be several times too narrow.", "r²SCAN+rVV10 can choose the wrong magnetic order, or give one to a crystal that really has none."], "caution": "Some of these results are doubtful; see the notes after them.", "values": {"sites": {"Cu": {"Vzz_1e21_V_per_m2": -12.0, "asymmetry": 0.06, "Vzz_axis": "at 89° to its shortest bond (to O)", "isotope": "63Cu", "quadrupole_coupling_size_MHz": 63.8, "highest_NQR_line_MHz": 31.9}, "C1": {"Vzz_1e21_V_per_m2": -1.48, "asymmetry": 0.59}, "C2": {"Vzz_1e21_V_per_m2": 3.21, "asymmetry": 0.28}, "C3": {"Vzz_1e21_V_per_m2": 3.22, "asymmetry": 0.85}, "C4": {"Vzz_1e21_V_per_m2": 3.15, "asymmetry": 0.95}, "O1": {"Vzz_1e21_V_per_m2": -13.0, "asymmetry": 0.38, "isotope": "17O", "quadrupole_coupling_size_MHz": 8.03, "highest_NQR_line_MHz": 2.34}, "O2": {"Vzz_1e21_V_per_m2": 10.3, "asymmetry": 0.64, "isotope": "17O", "quadrupole_coupling_size_MHz": 6.36, "highest_NQR_line_MHz": 1.79}, "N1": {"Vzz_1e21_V_per_m2": -5.27, "asymmetry": 0.87, "isotope": "14N", "quadrupole_coupling_size_MHz": 2.6, "highest_NQR_line_MHz": 2.52}, "N2": {"Vzz_1e21_V_per_m2": -9.2, "asymmetry": 0.52, "isotope": "14N", "quadrupole_coupling_size_MHz": 4.55, "highest_NQR_line_MHz": 4.0}, "N3": {"Vzz_1e21_V_per_m2": -9.25, "asymmetry": 0.49, "isotope": "14N", "quadrupole_coupling_size_MHz": 4.57, "highest_NQR_line_MHz": 3.99}, "N4": {"Vzz_1e21_V_per_m2": -7.95, "asymmetry": 0.39, "isotope": "14N", "quadrupole_coupling_size_MHz": 3.93, "highest_NQR_line_MHz": 3.33}, "N5": {"Vzz_1e21_V_per_m2": -6.96, "asymmetry": 0.44, "isotope": "14N", "quadrupole_coupling_size_MHz": 3.44, "highest_NQR_line_MHz": 2.96}, "H1": {"Vzz_1e21_V_per_m2": 2.86, "asymmetry": 0.07, "isotope": "2H", "quadrupole_coupling_size_MHz": 0.198, "highest_NQR_line_MHz": 0.152}, "H2": {"Vzz_1e21_V_per_m2": 2.81, "asymmetry": 0.06, "isotope": "2H", "quadrupole_coupling_size_MHz": 0.194, "highest_NQR_line_MHz": 0.149}}}, "structure": {"cell": {"a": 5.594, "b": 6.753, "c": 11.638, "beta": 97.75}, "sites": [["Cu", "2e", 0.1129, 0.25, 0.2595], ["C", "2e", 0.5936, 0.25, 0.2067], ["C", "2e", 0.6599, 0.25, 0.3345], ["C", "4f", 0.0477, 0.6475, 0.166], ["C", "4f", 0.1791, 0.6474, 0.3618], ["O", "2e", 0.4934, 0.25, 0.3952], ["O", "2e", 0.8848, 0.25, 0.3736], ["N", "2e", 0.365, 0.25, 0.1567], ["N", "2e", 0.3704, 0.25, 0.0427], ["N", "2e", 0.5969, 0.25, 0.0244], ["N", "2e", 0.7415, 0.25, 0.1263], ["N", "4f", 0.1132, 0.547, 0.2635], ["H", "4f", -0.0079, 0.5647, 0.0876], ["H", "4f", 0.2329, 0.5641, 0.4403]], "relaxed_in": "r²SCAN+rVV10", "starting_structure": "a measured one from the Crystallography Open Database"}, "ground_state": {"method": "r²SCAN+rVV10", "program": "dft", "energy_above_hull_meV_per_atom": 302, "magnetic_order": "antiferromagnetic"}, "notes_on_the_results": {"notes": ["By Löwdin's projections, Cu's d orbitals hold 9.31 electrons, and dxy + dx²−y² − (dxz + dyz)/2 − dz² is −0.59, with z along the axis of Vzz. These counts move charge from anions to cations, so they compare only between sites with like neighbours, and to about 0.03 electron. A positive imbalance makes Vzz more positive, but uneven p orbitals, which aren't counted, often outweigh it.", "Where the asymmetry is near 1, Vzz's sign and axis say little."]}, "run_times": {"this_property": ["r²SCAN+rVV10 single point with electric field gradients (76 atoms, 48 k-points, spin-polarised): 1.7 min on 16 vCPUs (AMD EPYC).", "r²SCAN+rVV10 single point (76 atoms, 48 k-points, spin-polarised): 2.5 min on 16 vCPUs (AMD EPYC).", "Together these used 67 vCPU-minutes."]}}